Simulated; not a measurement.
{"material": "amorphous Si₄₇B₂₉Al₁₆Ge₈ oxide", "nominal_atomic_percent": {"Al": 5.77, "B": 10.45, "Ge": 2.88, "O": 63.96, "Si": 16.94}, "how_its_cells_were_made": "The learned potential PET-MAD-S 1.6 cooled 6 melts of about 100 atoms (starting temperature 4000 to 4500 K) at 110 to 120 K/ps, with its pressure corrected to DFT's, to 45% of their starting temperature, and then to 300 K in a few ps. VASP, in r²SCAN+rVV10 without spin, then relaxed each glass's atoms and volume at 0 K. Springs kept the hot anions from pairing. So fast a quench leaves more disorder than a real glass has, and the composition may really crystallise or unmix.", "cell": "Number 3 of 6. One cell's values scatter about the glass's.", "atoms_in_the_cell": {"Al": 6, "B": 10, "Ge": 3, "O": 64, "Si": 17}, "structure": {"method": "A learned potential's quench, last relaxed in r²SCAN+rVV10 by our DFT code.", "cubic_cell_side_angstrom": 11.192, "positions_angstrom": {"Al": [[10.03, 10.94, 8.94], [3.44, 7.68, 4.99], [3.83, 4.77, 5.67], [2.31, 1.63, 6.66], [4.06, 0.74, 9.6], [3.22, 6.92, 7.98]], "B": [[9.83, 7.18, 9.86], [1.05, 3.87, 10.22], [9.24, 1.64, 1.45], [5.5, 0.97, 3.9], [6.73, 4.55, 5.77], [0.39, 7.7, 4.65], [0.07, 10.98, 6.34], [5.32, 1.26, 0.82], [3.9, 2.87, 7.91], [4.45, 4.6, 9.4]], "Ge": [[8.13, 2.92, 7.64], [6.73, 9.94, 5.48], [2.3, 10.07, 5.22]], "O": [[2.84, 4.4, 4.3], [4.74, 3.33, 8.85], [9.51, 5.52, 3.1], [4.39, 1.09, 3.06], [3.37, 3.42, 6.8], [0.78, 2.32, 6.56], [6.43, 10.11, 7.18], [7.85, 4.97, 5.06], [3.74, 9.27, 5.69], [0.85, 4.53, 2.54], [8.94, 2.52, 0.46], [9.46, 2.84, 6.57], [10.97, 10.82, 5.0], [8.19, 10.41, 9.18], [0.04, 4.79, 7.15], [1.85, 8.36, 10.61], [6.56, 9.07, 10.8], [8.85, 9.84, 0.47], [10.88, 3.92, 4.72], [5.5, 4.76, 5.3], [0.5, 6.41, 4.31], [3.33, 3.75, 1.78], [6.88, 3.93, 7.0], [8.44, 10.16, 5.32], [3.35, 1.59, 8.16], [1.49, 10.96, 6.57], [3.23, 1.12, 5.31], [4.4, 7.28, 3.62], [3.76, 8.33, 8.82], [5.52, 11.13, 0.88], [1.36, 4.9, 9.41], [5.99, 8.89, 2.22], [8.63, 7.84, 9.77], [4.35, 4.54, 10.77], [7.57, 1.26, 7.63], [10.89, 9.71, 9.74], [9.52, 9.92, 2.96], [3.02, 10.65, 9.92], [4.22, 1.78, 0.02], [5.72, 11.01, 4.56], [6.36, 2.03, 3.94], [10.21, 6.32, 8.88], [7.04, 6.63, 3.06], [5.71, 0.35, 9.28], [4.14, 8.9, 0.3], [1.62, 8.35, 4.84], [4.19, 5.62, 8.63], [10.09, 1.31, 9.56], [6.42, 8.37, 4.85], [2.07, 3.08, 10.74], [3.48, 6.44, 6.22], [7.35, 4.12, 2.6], [8.45, 1.66, 2.56], [10.65, 7.42, 10.94], [1.92, 2.16, 3.18], [1.47, 6.93, 7.91], [2.22, 10.74, 3.6], [8.57, 3.44, 9.24], [10.95, 3.6, 10.49], [0.2, 9.53, 1.13], [10.23, 0.71, 1.33], [10.37, 10.96, 7.28], [10.38, 8.31, 4.83], [6.13, 2.22, 1.31]], "Si": [[10.9, 3.48, 6.27], [3.23, 9.06, 10.14], [5.93, 7.76, 3.41], [5.54, 9.49, 0.8], [10.03, 10.3, 1.49], [3.5, 3.35, 0.26], [6.9, 11.16, 8.31], [10.98, 5.1, 3.65], [7.09, 2.55, 2.59], [8.09, 9.22, 10.4], [0.35, 8.79, 10.88], [9.65, 2.69, 10.2], [7.93, 5.35, 3.48], [9.78, 9.8, 4.53], [0.46, 5.78, 8.34], [2.91, 1.02, 3.72], [2.23, 3.76, 2.99]]}}, "density": {"method": "The volume that VASP's r²SCAN+rVV10 gave after the learned potential's quench.", "known_error": "It was 4% from the measured density (root mean square) in 45 oxide glasses and dense films.", "g_per_cm3": 2.36}, "thermal_conductivity": {"method": "Calculated by the harmonic theory of Allen and Feldman, in r²SCAN+rVV10 without spin, by our plane-wave PAW DFT code. That relaxed the cell's atoms again at its volume, to 0.003 eV/Å, and found its force constants by perturbation theory, at 500 eV and Γ. They were interpolated to 4×4×4 wavevectors, with the long-ranged forces of the Born charges. A mode's diffusivity sums its couplings to the others by the heat flux, and we gave that sum's delta function a Gaussian's standard deviation of 1.6 meV, which is four spacings of the lower half of the modes. The modes have Bose–Einstein statistics, and the structure is frozen at every temperature. Anharmonicity, the long free paths of sound waves, any electrons' heat and a film's interfaces are left out.", "known_error": "It usually reads low, and it failed its check on films. For about 55 bulk oxide glasses at room temperature, it gave a median 0.8 of the measured value, and 0.65 to 1.1 for eight in ten. About a quarter of those were measured as diffusivities, which we multiplied by our own heat capacities. For 19 oxide and nitride films the median was 0.8 too, but that range was 0.5 to 1.6, and it predicted the changes between one laboratory's films no better than assuming none. In–Zn and In–Ga–Zn oxides read 0.45 to 0.75, and no oxide of Hf or Zr could be checked. Other temperatures are nearly unchecked, and the cold values can be much lower still, as Si₃N₄'s was at 100 K.", "at_300_k_w_per_m_k": 0.779, "along_x_y_and_z_at_300_k_w_per_m_k": [0.815, 0.789, 0.734], "by_temperature_w_per_m_k": {"100 K": 0.401, "150 K": 0.551, "200 K": 0.653, "250 K": 0.726, "300 K": 0.779, "400 K": 0.853, "500 K": 0.899, "600 K": 0.93}}, "dielectric_response": {"method": "Perturbation theory in r²SCAN+rVV10 by our DFT code, on a shifted 2×2×2 mesh, with the ions' part from the harmonic modes at Γ. One soft mode can dominate that part in a cell.", "known_error": "These weren't themselves checked against measurements. In 356 oxide cells both constants were a median 2% above those of a method in VASP, whose static constant erred by about 25% against measured oxides. That one was 1.6 to 1.8 times too high for five of nine films with much La or Zr, and only 0.4 to 0.6 of the four highest measured constants, those of Nb₂O₅, SrTa₂O₆, LaLuO₃ and a bismuth borate.", "electronic_dielectric_constant": 2.24, "static_dielectric_constant": 4.65, "mean_born_charges_e": {"Al": 2.72, "B": 2.17, "Ge": 3.26, "O": -1.61, "Si": 3.25}}, "run_times": ["r²SCAN+rVV10 relaxation, perturbation theory with a field and Allen–Feldman sums in our DFT code (100 atoms): 395 s on 16 vCPUs (AMD EPYC)."]}